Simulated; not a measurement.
{"formula": "C15H13NO3", "space_group": "P-1", "property": "spin–orbit splittings at the band edges", "method": {"name": "r²SCAN with spin–orbit coupling", "program": "dft", "known_error": "In our tests on 11 semiconductors with no atom heavier than tellurium, r²SCAN's split-off energies were typically 5% under the measured ones (in Carrier and Wei, arXiv:cond-mat/0403409), while its gaps are usually too narrow, and its spin splittings have had only one test against measurement (Sakano et al., arXiv:1205.3005)."}, "notes": ["The bands, and so the gap, were made self-consistent with spin–orbit coupling, with no atom moved.", "The crystal has an inversion, which with time reversal keeps every level twofold, so no band's spins are split.", "Coordinates of k are in the reciprocal axes of the conventional cell."], "caution": "The crystal's structure or ground state is in some doubt; see the notes after the results.", "structure": {"cell": {"a": 7.551, "b": 7.964, "c": 11.457, "alpha": 95.31, "beta": 104.28, "gamma": 117.31}, "sites": [["C", "2i", 0.1848, 0.131, 0.1579], ["C", "2i", 0.2063, 0.1448, 0.2929], ["C", "2i", 0.2421, 0.3617, 0.4621], ["C", "2i", 0.2428, 0.385, 0.7835], ["C", "2i", 0.2509, 0.5454, 0.742], ["C", "2i", 0.2533, 0.5996, 0.6247], ["C", "2i", 0.2423, 0.3797, 0.905], ["C", "2i", 0.255, 0.5454, 0.5072], ["C", "2i", 0.2524, 0.5303, 0.9837], ["C", "2i", 0.2675, 0.6996, 0.4452], ["C", "2i", 0.2618, 0.6982, 0.8219], ["C", "2i", 0.2706, 0.8391, 0.5268], ["C", "2i", 0.2642, 0.6936, 0.9424], ["C", "2i", 0.2719, 0.8515, 0.7554], ["C", "2i", 0.2841, 0.7111, 0.319], ["H", "2i", 0.0411, 0.1295, 0.1072], ["H", "2i", 0.0712, 0.0254, 0.3072], ["H", "2i", 0.1496, 0.5875, 0.2479], ["H", "2i", 0.175, -0.0042, 0.118], ["H", "2i", 0.239, 0.2689, 0.7243], ["H", "2i", 0.2382, 0.2555, 0.9384], ["H", "2i", 0.2552, 0.5226, 0.078], ["H", "2i", 0.2759, 0.9751, 0.5177], ["H", "2i", 0.2768, 0.8143, 1.0032], ["H", "2i", 0.2916, 0.8444, 0.2979], ["H", "2i", 0.3203, 0.2529, 0.1459], ["H", "2i", 0.3491, 0.1475, 0.3468], ["H", "2i", 0.4264, 0.711, 0.3132], ["O", "2i", 0.2188, 0.3259, 0.3407], ["O", "2i", 0.2492, 0.2494, 0.526], ["O", "2i", 0.2878, 0.0072, 0.7905], ["N", "2i", 0.2619, 0.7769, 0.6353]], "relaxed_in": "r²SCAN+rVV10", "starting_structure": "a measured one from the Crystallography Open Database"}, "values": {"r²SCAN_gap_without_the_coupling_eV": 1.81, "r²SCAN_gap_with_the_coupling_eV": 1.81, "valence_top_at": "zone-boundary point k = (0, 0.5, −0.5)", "conduction_bottom_at": "near k = (−0.37, 0.58, 0.33)", "valence_spin_splitting_meV": 0, "valence_spin_splitting_coefficient_α_eV_Å": 0, "conduction_spin_splitting_meV": 0, "conduction_spin_splitting_coefficient_α_eV_Å": 0}, "ground_state": {"method": "r²SCAN+rVV10", "program": "dft", "energy_above_hull_meV_per_atom": 189, "magnetic_order": "none"}, "notes_on_the_results": {"notes": ["Without the coupling, neither edge is a threefold level that lies clear of the other bands, so no split-off energy is given.", "The remaining notes are on the crystal's structure and ground state.", "Its volume ends 8% smaller than in the measured structure from which it began. The calculation leaves out thermal and zero-point expansion.", "In our tests on crystals of molecules, so narrow a gap in r²SCAN+rVV10 was typically 25 to 40% narrower than HSE06's, which may itself be too narrow."]}, "run_times": {"this_property": ["r²SCAN single point, 2 runs (64 atoms): 7 s (18 k-points) and 17 s (75 k-points) on 16 vCPUs (AMD EPYC).", "r²SCAN single point with band energies, 3 runs (64 atoms, 18 k-points): from 8 s (bands at 15 k-points) to 56 s (bands at 90 k-points) on 16 vCPUs, summing to 79 s.", "r²SCAN+SOC single point with band energies (64 atoms, 18 k-points, with a search for the band edges over many further k-points): 30 s on 16 vCPUs (AMD EPYC).", "Together these used 35 vCPU-minutes."]}}